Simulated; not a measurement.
{"formula": "Zr3PdPtAuZn3", "space_group": "P-6", "property": "electric field gradients and quadrupole couplings", "method": {"name": "r²SCAN", "program": "our DFT code", "known_error": "These runs use's own PAW data, which differ from the ground state's."}, "notes": ["The gradients are for atoms at rest. Vzz is the tensor's principal value of largest size. A coupling is the size of eQVzz/h, for the isotope's tabulated quadrupole moment Q (Stone, IAEA, INDC(NDS)-0833, 2021).", "Spin–orbit coupling is left out, which can move the gradients at and beside Pt and Au. In our tests it moved some heavy elements' by next to nothing, and Bi's in Bi₂Se₃ by over half.", "We haven't compared a gradient at Pt with measurement, so the known error doesn't cover it."], "caution": "Some of these results are doubtful; see the notes after them.", "values": {"sites": {"Zr": {"Vzz_1e21_V_per_m2": 3.29, "asymmetry": 0.67, "isotope": "91Zr", "quadrupole_coupling_size_MHz": 14.0, "highest_NQR_line_MHz": 3.91}, "Pd": {"Vzz_1e21_V_per_m2": 13.8, "asymmetry": 0.0, "isotope": "105Pd", "quadrupole_coupling_size_MHz": 221, "highest_NQR_line_MHz": 66.2}, "Pt": {"Vzz_1e21_V_per_m2": 37.6, "asymmetry": 0.0}, "Au": {"Vzz_1e21_V_per_m2": 19.8, "asymmetry": 0.0, "Vzz_axis": "along c", "isotope": "197Au", "quadrupole_coupling_size_MHz": 262, "highest_NQR_line_MHz": 131}, "Zn": {"Vzz_1e21_V_per_m2": 2.44, "asymmetry": 0.89, "isotope": "67Zn", "quadrupole_coupling_size_MHz": 7.2, "highest_NQR_line_MHz": 1.94}}}, "structure": {"cell": {"a": 7.266, "c": 3.457}, "sites": [["Zr", "3j", 0.068, 0.3362, 0], ["Pd", "1b", 0, 0, 0.5], ["Pt", "1d", "1/3", "2/3", 0.5], ["Au", "1e", "2/3", "1/3", 0], ["Zn", "3k", 0.3914, 0.3299, 0.5]], "relaxed_in": "r²SCAN", "starting_structure": "a calculated one from the Open Quantum Materials Database"}, "ground_state": {"method": "r²SCAN", "program": "our DFT code", "energy_above_hull_meV_per_atom": 7, "magnetic_order": "none"}, "notes_on_the_results": {"notes": ["By Löwdin's projections in our DFT code, Au's d orbitals hold 9.64 electrons, and dxy + dx²−y² − (dxz + dyz)/2 − dz² is −0.07, with z along the axis of Vzz. These counts move charge from anions to cations, so they compare only between sites with like neighbours, and to about 0.03 electron. A positive imbalance makes Vzz more positive, but uneven p orbitals, which aren't counted, often outweigh it.", "The gradient at Pd and Pt is what is left of large parts that cancel. In our repeats of gradients over 0.3 × 10²¹ V/m² that passed our other checks, our DFT code's and VASP's sizes differed by over a quarter at 3 of 36 sites of Pd.", "The gradient at Au is less sure than the known error says. Those of linear gold(I) were 11 to 38% too small, and those of square-planar gold(III) up to 1.9 mm/s off, most of all where the measured one is near zero.", "At Zr, Pd, Pt and Zn, a coarser mesh of k-points may change the gradient by up to a quarter, or by 0.04 × 10²¹ V/m² where it is small.", "Where the asymmetry is near 1, Vzz's sign and axis say little."]}, "run_times": {"this_property": ["Our DFT code, r²SCAN single point with electric field gradients (9 atoms, 3,456 k-points): 83 s on 4 vCPUs (Intel Xeon).", "Our DFT code, r²SCAN single point with electric field gradients on a coarser k-mesh as a check (9 atoms, 1,350 k-points): 1.8 min on 4 vCPUs (Intel Xeon).", "Our DFT code, r²SCAN single point (9 atoms, 686 k-points): 35 s on 4 vCPUs (AMD EPYC).", "Together these used 15 vCPU-minutes."]}}